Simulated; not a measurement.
{"formula": "CaNiPuS3", "space_group": "Cmcm", "property": "magnetic ground state among collinear orders", "method": {"name": "r²SCAN", "program": "dft", "known_error": "On compounds of Ce, Yb and the actinides in our tests, it told rightly whether a magnet has a net moment or is an antiferromagnet in 29 of 41, and gave moments to 30 of 43 that have no magnetic order."}, "notes": ["The moments are spins alone, and a site's is that within a sphere whose radius is about 0.4 of its atom's shortest bond.", "A label such as S1 counts that element's sites, in the structure's order.", "The values with spin–orbit coupling rest on a further run, with no atom moved and the spins started along c. All the others leave it out. A small change in an actinide's spin doesn't show that the coupling matters little.", "The polarisation is averaged over about 0.1 eV.", "A partly filled 5f shell has several states in r²SCAN, and a calculation can end in one that is up to 0.1 eV per atom above the lowest, with another gap and another ranking of the magnetic orders. In our tests, r²SCAN's volumes for metals with moments on plutonium ran from 6% too small to 10% too large.", "The moments on plutonium are the spins alone, without the orbital moment, which opposes the spin and is usually as large or larger. The real moments on plutonium, and their order, may be quite different, and in many such metals they vanish. With five 5f electrons plutonium's real moment is about 1 μB at most, and with six it is zero, so a larger spin here doesn't mean a larger real moment.", "Without a U, r²SCAN can turn an insulating sulfide or selenide with moments into a metal, as r²SCAN did GaV₄S₈ in our tests, though most such metals had no gap in HSE06 either.", "r²SCAN can give a metal moments that are too large, or that the real one lacks, and can choose the wrong order."], "caution": "Some of these results are doubtful; see the notes after them.", "structure": {"cell": {"a": 3.81, "b": 12.565, "c": 10.227}, "sites": [["Ca", "4c", 0, 0.2507, 0.25], ["Ni", "4c", 0, 0.5224, 0.25], ["Pu", "4a", 0, 0, 0], ["S", "4c", 0, 0.9197, 0.25], ["S", "8f", 0, 0.3581, 0.5829]], "relaxed_in": "r²SCAN", "starting_structure": "a calculated one from the Alexandria database"}, "values": {"magnetic_order": "ferrimagnetic", "kind_of_order_is_decided_in_this_method": false, "net_moment_μB_per_formula_unit": 4.0, "magnetisation_T": 0.38, "site_moments_μB": {"Ni": -0.69, "Pu": 4.49, "S1": -0.08, "S2": -0.07}, "spin_polarisation_at_fermi_level_percent": 100, "whole_band_gap_of_the_insulating_spin_eV": 1.68, "with_spin_orbit": {"sizes_of_spin_moments_μB": {"Ni": 0.63, "Pu": 4.27}, "net_spin_moment_μB_per_formula_unit": 3.86}, "without_it_on_the_same_k_points": {"sizes_of_spin_moments_μB": {"Ni": 0.69, "Pu": 4.49}, "net_spin_moment_μB_per_formula_unit": 4.0}}, "ground_state": {"method": "r²SCAN", "program": "dft", "energy_above_hull_meV_per_atom": 65}, "notes_on_the_results": {"notes": ["By their coarse meshes of k-points, the list's energies can be several meV off.", "The magnetic order is undecided, since the lowest states are too close to rank with confidence. One of them has opposed spins and no net moment, and the values are for another. Spins are opposed in all of the Ni–Pu pairs at 3.20 Å and in none of the Ni–Ni pairs at 3.81 Å.", "This is the lowest state found from 13 collinear starts. The list's distances and energies, per Ni or Pu atom, are from rougher runs with fewer k-points, on the structure relaxed from parallel spins. With the two compared states relaxed and with the full k-points, the lowest of them no longer lies lower. Some spins of a parallel start turned over by themselves, so there is no relaxed parallel state to compare with. The list leaves out further states, from +2.2 up.", "It is a half-metal, with its gap in the minority spin. DFT can miss strong correlation in the 5f bands of plutonium, so the real states at the Fermi level may be quite different.", "Spin–orbit coupling takes the ground state's density of states at the Fermi level from 0.57 to 0.69 per eV per atom."]}}